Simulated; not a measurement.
{"formula": "ScRuGa3", "space_group": "Pm-3m", "property": "phonon-limited electrical resistivity", "method": {"name": "Harmonic phonons and their coupling to the electrons by linear response in r²SCAN, without spin–orbit coupling, and then the Boltzmann equation, whose result our own script scales to the converged plasma energy", "program": "dft", "known_error": "In our tests it gave 0.35 to 1.6 times the measured resistivities of 37 compounds, and typically 0.85 times."}, "notes": ["The mesh of phonons stands for a supercell 12 Å wide. The electrons' smearing of 0.4 eV, with which the phonons were calculated, can hide a weak charge-density wave. For the sums over the Fermi surface, the phonons and their coupling were interpolated onto a much denser mesh.", "The wire is a square one along an edge of the cubic cell, whose walls scatter every electron diffusely. Wires in other directions may differ: in our two tests on cubic metals, they gave up to 7% more in NiAl, and about twice as much in ReO₃.", "In our tests on 20 superconductors, λ in r²SCAN was typically 1.5 times the value inferred from experiment."], "caution": "Some of these results are doubtful; see the notes after them.", "values": {"resistivity_300K_microohm_cm": 29, "resistivity_rise_300K_percent_per_K": 0.36, "resistivity_77K_microohm_cm": 4.9, "resistivity_of_8nm_wire_along_best_of_three_axes_300K_microohm_cm": 61, "current_weighted_mean_free_path_300K_nm": 8.2, "drude_lifetime_300K_fs": 13, "electronic_thermal_conductivity_by_wiedemann_franz_300K_W_per_m_K": 25, "plasma_energy_eV": 3.6, "root_mean_square_fermi_speed_1e6_m_per_s": 0.57, "states_of_both_spins_at_fermi_level_per_eV_per_atom": 0.25, "electron_phonon_coupling_lambda": 0.31, "transport_electron_phonon_coupling": 0.32, "phonon_energy_below_which_half_of_the_transport_coupling_lies_meV": 15, "phonon_energy_below_which_half_of_the_resistivity_at_77K_lies_meV": 12}, "structure": {"cell": {"a": 6.216}, "sites": [["Sc", "3c", 0, 0.5, 0.5], ["Ru", "3d", 0.5, 0, 0], ["Ga", "1b", 0.5, 0.5, 0.5], ["Ga", "8g", 0.2186, 0.2186, 0.2186]], "relaxed_in": "r²SCAN", "starting_structure": "a calculated one, made by putting other elements into a structure from the Materials Project or the Crystallography Open Database and relaxing it with the learned potential PET-OMat"}, "ground_state": {"method": "r²SCAN", "program": "dft", "energy_above_hull_meV_per_atom": 0, "magnetic_order": "none"}, "notes_on_the_results": {"notes": ["The density of states is averaged over much less than 0.1 eV, and a mean over that range differs from it.", "In μΩ cm, the resistivity is 1207 times the transport coupling, λ_tr, over the square of the plasma energy in eV, times 0.96 for how fully 300 K excites the phonons, and times 1.01 for the rest: the current favours the states that scatter least, and the bands change within kT of the Fermi level. The rise with temperature and the value at 77 K are by Ziman's formula, which at 77 K lay 10 to 80% above the full Boltzmann equation in our tests.", "The mean free path isn't scaled to the converged plasma energy, and its convergence with the mesh for the Fermi surface wasn't checked. With an eighth of the points on the mesh for the Fermi surface, the resistivity comes out 2% lower, and the wire's differs by 1%. The full mesh's density of states is within 3% of the converged one. The phonons' own mesh wasn't refined."]}, "run_times": {"this_property": ["r²SCAN single point, 2 runs (15 atoms): 8 s (54 k-points) and 11 s (500 k-points) on 4 vCPUs (Intel Xeon).", "r²SCAN relaxation (15 atoms, 256 k-points, 2 steps): 16 s on 16 vCPUs (Intel Xeon).", "r²SCAN DFPT electron–phonon coupling with its ground state, Boltzmann resistivity and Eliashberg equations (15 atoms, 6×6×6 k-mesh, 2×2×2 q-mesh, 14×14×14 fine k- and q-mesh): 10 min on 60 vCPUs (Intel Xeon).", "Together these used 10 vCPU-hours."]}}